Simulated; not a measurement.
{"formula": "SrRuIrB2", "space_group": "I-4m2", "property": "optical response and colour of a metal", "method": {"name": "r²SCAN", "program": "dft", "known_error": "In our tests on 21 metals, its reflectance near 633 nm missed the measured one by 4 percentage points in the median, but by 19 to 28 in copper, TiN and AuAl₂, and in an earlier test by 38 in VN."}, "notes": ["The spectrum is that of independent particles, without local fields or spin–orbit coupling. The free electrons' damping isn't calculated, but taken as 0.1 eV. The transitions between bands are smeared by 0.1 eV, and their lifetimes, which would smooth peaks and dips, are left out.", "A reflectance is a flat surface's at normal incidence, and the colour is that of its mirror reflection in daylight. They and ε are means over polarisations. The film is free-standing and has that mean ε, and the sunlight is AM1.5G. The sphere is far smaller than the wavelength, and a value for a range is a mean over photon energy.", "The lowest plasmon is taken as the first energy at which ε₁ rises through zero with an ε₂ under 2, or under 5 if that zero is sharp. The strongest peak of energy loss can lie far higher. Over 8 eV ε₁ often grazes zero, so the plasmon can be many eV wide, and another zero could have counted. Its energy hasn't been tested against measurement."], "values": {"unscreened_plasma_energy_of_free_electrons_eV": 3.71, "least_unscreened_plasma_energy_over_polarisations_eV": 2.01, "polarisation_of_plasmon_and_onset": "across c", "lowest_plasmon_eV": 14.09, "interband_onset_eV": 0.68, "reflectance_percent": {"450 nm": 30, "550 nm": 35, "633 nm": 33, "650 nm": 33}, "permittivity_at_633_nm": {"ε1": 8.0, "ε2": 8.1}, "interband_ε2": {"0.5 eV": 0.04, "0.75 eV": 1.8, "1 eV": 7.2, "1.25 eV": 4.0, "1.5 eV": 5.4, "2 eV": 8.2, "3 eV": 7.1, "5 eV": 7.6}, "colour_CIELAB": {"L*": 66, "a*": -3, "b*": 5, "C*": 6}, "sunlight_absorbed_by_an_opaque_piece_percent": 64, "daylight_through_a_10_nm_film_percent": 42, "width_of_hyperbolic_range_eV": 0.09, "absorption_of_a_small_sphere_in_water_um2_per_um3": {"400 to 700 nm": 13, "700 to 1350 nm": 7.3}, "mean_interband_ε2_from_800_to_2500_nm": 3.9}, "structure": {"cell": {"a": 3.995, "c": 10.458}, "sites": [["Sr", "2a", 0, 0, 0], ["Ru", "2c", 0, 0.5, 0.25], ["Ir", "2d", 0, 0.5, 0.75], ["B", "4e", 0, 0, 0.3107]], "relaxed_in": "r²SCAN", "starting_structure": "a calculated one from the Alexandria database"}, "ground_state": {"method": "r²SCAN", "program": "dft", "energy_above_hull_meV_per_atom": 18, "magnetic_order": "none"}, "notes_on_the_results": {"notes": ["The free electrons' plasma energy is 3.71 eV (4.3 across c and 2.0 along c). The plasmon is given for light polarised across c, where the crystal conducts best. That polarisation's ε₁ first rises through zero at 1.25 eV, but with an ε₂ of 6.3 that is too damped to count as a plasmon. The lowest zero that is sharp, or has little loss, is the plasmon at 14.09 eV. By axis, the lowest plasmons are: none under 8 eV (a zero at 1.25 eV is too damped) across c and 0.65 eV along c.", "Up to 8 eV, the mean ε₂ of the transitions between bands has local peaks of 7.1 at 1.0 eV, 9.5 at 2.2 eV and 10 at 5.7 eV. For light polarised across c, the ε₂ of the transitions between bands first reaches 1 at 0.68 eV. A clear window, in which it stays under 1 just above the plasmon, is looked for only where the plasmon lies under 5 eV.", "At 633 nm, by axis, ε is 7.8 + 10i across c and 8.4 + 3.6i along c. Depending on the polarisation, it reflects 37% across c and 26% along c, a contrast of 11 points.", "Between 0.5 and 5 eV, a small sphere of it in water absorbs with its most prominent peak at 0.57 eV, where its cross-section for each volume is 9.3 μm² per μm³ and ε is −3.0 + 2.1i for the polarisation that absorbs most. By 5 eV that cross-section has risen further, to 34. The sphere's plasmon needs ε₁ near −3.5 and a small ε₂.", "From 0.70 eV to 0.79 eV the crystal is hyperbolic: ε₁ is negative for one polarisation and positive for another, and in both larger in size than ε₂. The loss matters least at 0.73 eV, where ε is −14 + 6.8i across c and 1.9 + 1.1i along c. Its lower end is set by the positive ε₁, and just beyond it ε is 0.99 + 1.2i along c. Its upper end is set by the negative ε₁, and just beyond it ε is −7.3 + 8.2i across c."]}, "run_times": {"this_property": ["r²SCAN single point with independent-particle optics (5 atoms, 864 k-points, 66 bands, k·p interpolation between the k-points): 55 s on 4 vCPUs (AMD EPYC)."]}}